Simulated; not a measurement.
{"formula": "MgZr3", "space_group": "Pmmn", "property": "relaxed structure and formation energy", "method": {"name": "r²SCAN", "program": "dft", "known_error": "On alloys and other crystals with few anions or none in our tests, it missed measured formation enthalpies by 0.05 eV per atom and volumes by 1.5% on average. Its competing phases and elements may have used any of our builds. Put on one zero, their energies agreed within 0.13 meV per atom in nine of ten, but about one magnetic run in fifty ended in another state."}, "notes": ["A learned potential took the relaxation's first steps, and DFT finished it. No distortion of lower symmetry was looked for, except any that an order of spins or orbitals brings, so the crystal may be unstable against one.", "The hull is built from a list of measured and predicted phases of these elements, in the same method. Most of those were relaxed by a learned potential and then loosely by DFT, which in a few left the potential's cell as it was.", "In our tests the cohesive energies of 22 transition metals missed by 0.4 eV per atom on average, and a compound carries its elements' errors in proportion.", "The states at the Fermi level are averaged over about 0.1 eV.", "A label such as Zr1 counts that element's sites, in the structure's order.", "The formation energy is relative to hcp Mg and ω-Zr (lower in r²SCAN than its usual form)."], "structure": {"origin_choice": 2, "cell": {"a": 5.186, "b": 6.271, "c": 5.59}, "sites": [["Mg", "2a", 0.25, 0.25, 0.163], ["Zr", "2b", 0.25, 0.75, 0.1548], ["Zr", "4e", 0.25, 0.5021, 0.6598]], "relaxed_in": "r²SCAN", "before_relaxation": {"source": "a calculated one from the Open Quantum Materials Database", "space_group": "Pmmn", "origin_choice": 2, "cell": {"a": 5.181, "b": 6.267, "c": 5.543}, "sites": [["Mg", "2a", 0.25, 0.25, 0.1645], ["Zr", "2b", 0.25, 0.75, 0.1599], ["Zr", "4e", 0.25, 0.5015, 0.6624]]}}, "values": {"formation_energy_eV_per_atom": 0.052, "energy_above_hull_meV_per_atom": 63, "cohesive_energy_eV_per_atom": 4.64, "band_gap_eV": 0.0, "states_at_fermi_level_per_eV_per_atom": 0.83, "unenhanced_sommerfeld_coefficient_mJ_per_K2_per_mol_of_atoms": 1.95, "density_g_per_cm3": 5.44, "volume_Å3_per_atom": 22.73, "magnetic_order": "none", "dimensions_of_bonding": 3, "is_polar": false, "nearest_neighbours_Å": {"Zr–Zr": 3.11, "Mg–Zr": 3.14}, "neighbours": {"Mg": "12 Zr at 3.14 to 3.23 Å [anticuboctahedron]", "Zr1": "4 Mg at 3.14 Å and 8 Zr (2 at 3.17, 4 at 3.21 and 2 at 3.22 Å) [anticuboctahedron]", "Zr2": "8 Zr at 3.11 to 3.22 Å and 4 Mg (2 at 3.18, 1 at 3.20 and 1 at 3.23 Å) [anticuboctahedron]"}, "lowest_mixture_of_other_formulas": [{"formula": "MgZr", "space_group": "P4/nmm", "share_of_atoms": 0.5, "formation_energy_eV_per_atom": -0.023, "structure_is_from": "OQMD"}, {"formula": "Zr", "share_of_atoms": 0.5}], "energy_above_that_mixture_meV_per_atom": 63}, "notes_on_the_results": {"notes": ["Another structure of this formula, one from Alexandria in space group P4/mmm, lies 29 meV per atom below the crystal. That structure has a formation energy of 0.023 eV per atom and 23.2 Å³ per atom, and is listed with 4 atoms in its primitive cell. On its own mesh of k-points, that structure's gap is zero in r²SCAN.", "No lower state came from starting with parallel or opposed spins."]}, "run_times": {"relaxation_and_ground_state": ["The learned potential PET-MAD, first guess at the structure, which DFT may not use (8 atoms): 10 s on 4 vCPUs (Intel Xeon).", "r²SCAN single point, 12 runs (8 atoms): from 10 s (200 k-points, light settings) to 45 s (200 k-points, spin-polarised, light settings) on 4 vCPUs (Intel Xeon), summing to 5.1 min.", "r²SCAN single point (16 atoms, 100 k-points, spin-polarised, light settings): 13 s on 16 vCPUs (Intel Xeon).", "r²SCAN relaxation (8 atoms, 200 k-points, 7 steps): 6 s on 16 vCPUs (AMD EPYC).", "r²SCAN single point with band energies (8 atoms, 240 k-points, bands at 230 k-points): 7 s on 16 vCPUs (Intel Xeon).", "Together these used 28 vCPU-minutes."]}}